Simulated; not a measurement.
{"formula": "Ti5AuZn4", "space_group": "Pmmm", "property": "Bader charges", "method": {"name": "r²SCAN, with Bader's analysis of the density", "program": "our DFT code", "known_error": "In our tests on over 100 crystals, our DFT code's and VASP's mean charges of an element differed by 0.01 e in the median, and by about 0.3 e at most, in perchlorates, where our DFT code's match a calculation with all the electrons."}, "notes": ["Sites are numbered by element in the order of the structure's list, and are given only where an element's atoms differ by 0.05 e or more.", "A Bader charge is not an oxidation state: in a salt it's usually smaller, and in an alloy it also counts how the atoms share the space.", "Our own script averages the atoms' charges, and gives any maximum of the density on a bond between two like atoms of a non-metal or metalloid to those atoms.", "Electrons between the atoms, as in an electride, count as an atom's unless the density has a maximum there.", "The values leave out spin–orbit coupling.", "The remaining notes are on the crystal's structure and ground state.", "r²SCAN can give a metal moments that are too large, or that the real one lacks, and can choose the wrong order."], "caution": "The crystal's structure or ground state is in some doubt; see the notes after the results.", "structure": {"cell": {"a": 2.859, "b": 3.892, "c": 14.092}, "sites": [["Ti", "1a", 0, 0, 0], ["Ti", "2q", 0, 0, 0.1997], ["Ti", "2q", 0, 0, 0.3949], ["Au", "1h", 0.5, 0.5, 0.5], ["Zn", "2t", 0.5, 0.5, 0.0984], ["Zn", "2t", 0.5, 0.5, 0.2965]], "relaxed_in": "r²SCAN", "starting_structure": "a calculated one from the Alexandria database"}, "values": {"mean_charges_e": {"Ti": 1.06, "Au": -1.55, "Zn": -0.93}, "charges_of_unlike_sites_e": {"Ti1": 0.97, "Ti2": 0.99, "Ti3": 1.17, "Zn1": -0.98, "Zn2": -0.89}, "mean_basin_volumes_Å3": {"Ti": 12.0, "Au": 23.4, "Zn": 18.3}}, "ground_state": {"method": "r²SCAN", "program": "our DFT code", "energy_above_hull_meV_per_atom": 36, "magnetic_order": "antiferromagnetic", "kind_of_order_is_decided_in_this_method": false}, "notes_on_the_results": {"notes": ["The remaining notes are on the crystal's structure and ground state.", "The crystal's relaxation began in space group P4/mmm with 10 atoms in the primitive cell, and didn't keep that symmetry.", "The magnetic order is undecided, since a start with parallel spins from this structure ends lower.", "Against the structure on which the magnetic orders were first compared, the lowest one's relaxation strains the crystal by up to 16.5% and shifts atoms by up to 0.05 Å.", "Relaxed from the crystal's structure, a start with parallel spins ends as low or lower, so the magnetic order is in doubt."]}, "run_times": {"this_property": ["Our DFT code, r²SCAN single point with Bader charges (20 atoms, 288 k-points, spin-polarised): 75 s on 16 vCPUs (AMD EPYC)."]}}